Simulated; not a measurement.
{"formula": "GeRuSe", "space_group": "Pmn2_1", "property": "band gap", "method": {"name": "HSE06, without phonons or spin–orbit coupling, but for the values that name the coupling", "program": "our DFT code"}, "notes": ["HSE06's band edges were sought on its k-mesh, at points where the ground state's bands lie at or near their edges, and where its own levels pointed to a narrower gap. So a place that symmetry doesn't fix is usually taken from those bands, and is only rough.", "Coordinates of k are in the reciprocal axes of the conventional cell."], "values": {"band_gap_eV": 1.15, "gap_type": "indirect", "valence_top_at": "zone-boundary point k = (0.5, 0, 0.5)", "conduction_bottom_at": "near k = (0.22, 0, 0)", "least_direct_gap_eV": 1.49, "least_direct_gap_at": "near k = (0.24, 0, 0.3)", "band_gap_with_spin_orbit_eV": 1.1}, "structure": {"cell": {"a": 3.025, "b": 5.504, "c": 6.245}, "sites": [["Ge", "2a", 0, 0.0681, 0], ["Ru", "2a", 0, 0.2595, 0.348], ["Se", "2a", 0, 0.4218, 0.728]], "relaxed_in": "r²SCAN", "starting_structure": "a calculated one from the Alexandria database"}, "ground_state": {"method": "r²SCAN", "program": "our DFT code", "energy_above_hull_meV_per_atom": 34, "band_gap_eV": 0.71, "magnetic_order": "none"}, "repeats": [{"of": "relaxation and ground state", "report": ["VASP relaxed GeRuSe again in r²SCAN, from our DFT code's structure but with its own starting spins, with VASP's own PAW files and energies of the elements. Our DFT code's values are in brackets.", "It has space group Pmn2_1, with a = 3.025 Å (3.025 Å), b = 5.505 Å (5.504 Å), c = 6.245 Å (6.245 Å), and no atom shifted by more than 0.002 Å within the cell.", "Formation energy: −0.372 eV per atom (−0.370).", "Volume: 17.33 Å³ per atom (17.33).", "Gap in HSE06: 1.15 eV (1.15).", "Gap in r²SCAN: 0.70 eV (0.71).", "For the gap, VASP ran HSE06 on a coarse k-mesh. Its gap is corrected by the change in our DFT code's from that mesh to the ground state's, which is under 0.01 eV."], "run_times": {"this_calculation": ["The learned potential PET-OMat, finite-difference Hessian to precondition DFT's relaxation, 2 runs (6 atoms): 11 s each on 4 vCPUs (AMD EPYC).", "Our DFT code, HSE06 single point with band energies (6 atoms, 45 k-points, bands at 3 k-points): 13 s on 16 vCPUs (AMD EPYC)."]}}, {"of": "a study of the band edges with spin–orbit coupling", "report": ["VASP calculated the crystal again in r²SCAN with spin–orbit coupling, self-consistently and with no atom moved. VASP's levels were taken at the k-points of our DFT code's edges. The bands without the coupling are our DFT code's, and so is the finding of which levels have opposed spins.", "Band gap with the coupling: 0.65 eV, indirect, from a point near k = (0.17, 0, 0.5) to a point near k = (0.22, 0, 0). Here k is in the reciprocal axes of the conventional cell.", "Without the coupling, neither edge is a threefold level that lies clear of the other bands, so no split-off energy is given.", "Spins at the valence edge: the band's two branches lie within 1 meV of each other. The edge is a valley away from the k-points at which time reversal makes them meet, so it has no linear coefficient.", "Spins at the conduction edge: the band's two branches lie 53 meV apart. The edge is a valley away from the k-points at which time reversal makes them meet, so it has no linear coefficient."]}], "notes_on_the_results": {"notes": ["The gap with spin–orbit coupling is HSE06's, less the 0.05 eV that the coupling takes from the gap in r²SCAN on this structure."], "on_the_method": {"known_error": "In our tests on 13 compounds of Ru, Rh or Os without moments, to which it gave under 2.3 eV, HSE06's gap was always wider than the measured one, by 0.35 eV on average."}}, "run_times": {"this_property": ["Our DFT code, HSE06 single point with band energies (6 atoms, 180 k-points, bands at 10 k-points): 35 s on 16 vCPUs (AMD EPYC).", "Our DFT code, HSE06 single point (6 atoms, 180 k-points): 40 s on 16 vCPUs (AMD EPYC).", "Our DFT code, r²SCAN+SOC single point with band energies (6 atoms, 144 k-points, with a search for the band edges over many further k-points): 18 s on 16 vCPUs (AMD EPYC).", "Together these used 25 vCPU-minutes.", "Of these, the runs added for a study of the band edges with spin–orbit coupling (methods run: r²SCAN+SOC) used 4.8 vCPU-minutes.", "A calculation may also rest on runs that weren't added for it."]}}